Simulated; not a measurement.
{"material": "NiSb on InGaP₂(110)", "family": "semiconductors under one contact", "design": {"semiconductor": "InGaP2", "face": "(110)", "contact": "NiSb"}, "name": "NiSb on InGaP₂(110)", "semiconductor": "InGaP2", "semiconductor_face": "(110)", "contact": "NiSb", "contact_structure": "NiAs type", "contact_space_group": "P6_3/mmc", "spin": "none, so any magnetic order is left out", "terminating_element": null, "segregated_element": null, "method": "Periodic cells of alternating semiconductor and contact, each with two interfaces and its own orientation of the contact, which takes the strain. The learned potential PET-MAD chose each cell's endings and arrangement. Our DFT code then relaxed all but the semiconductor's middle in r²SCAN (PAW, 480 eV). A barrier joins r²SCAN's Fermi level to the bulk's HSE06 band edges through the electrostatic potential in that middle, with spin–orbit coupling in the valence edge. It and the interface energy are means of the cell's two interfaces. The interface energy is against the bulk semiconductor and the strained contact, whose strain energy is the learned potential's, at the chemical potentials given, which are in the middle of any range that is left free, and against the pure element for any added atoms. That with no reservoir has each cell at the potentials that favour it least, of those that the two crystals allow with the difference between the two mixed elements held as given. A relaxation has settled once its forces are under 0.12 eV/Å and the next step promises under 0.03 eV, or once they are under 0.35 eV/Å and two steps have gained under 0.03 eV.", "check_against_measurements": {"summary": "The calculated electron barriers were compared with 84 published values, for cleanly laid metals and a few silicides on 16 semiconductors, and their difference between two semiconductors under one contact was 0.42 eV off (root mean square), or 0.38 eV without two partly finished cases. Diamond, SiC, GaN and ZnO were then set aside, as their barriers had been 0.6 to 1.2 eV off in separate checks of changing the contact, and on the other eleven it was 0.30 eV off, against 0.58 eV for predicting none, with barriers that were 0.16 eV too low on average, and nearly 0.4 eV on ZnS, ZnTe and CdTe. The difference between two contacts on one III–V crystal was worse than predicting none, and so was that between two nitrides or other such compounds on Si or Ge. On Ge, counting a later comparison, six of the seven contacts that were calculated under 0.35 eV measure 0.49 to 0.60. The ordered alloys, InAs, GaSb, AlSb, AlP, BP, BAs, BeTe, CdSe, the polar faces of CdS, compound contacts on any of these but Si and Ge, hole barriers, interface energies and the effect of changing the face are unchecked.", "properties": {"electron barrier": {"bar": "missed, with an error in a change of 0.42 eV, against a bar of 0.40 and 1.50 for predicting no change, once two partly finished cases are counted", "least_change_taken_as_resolved": "0.45 eV"}}, "failed": {"a barrier's change between two contacts on one III–V crystal": "an error in a change of 0.22 eV, against a bar of 0.40 and 0.17 for predicting no change", "a barrier's change between two nitrides or other such compounds on Si or Ge": "an error in a change of 0.36 eV, against a bar of 0.40 and 0.26 for predicting no change"}}, "notes": ["with one cell, the barrier is that of the arrangement found, and another search could give a different one", "every interface is clean and at 0 K; the search lets the outer 3 to 4 Å of each crystal mix, which for a reactive metal can take up most or all of the contact, as that may be only 11 Å thick", "the search is short and can miss the lowest arrangement, and the barriers have no image lowering or band bending", "the k-mesh is shifted to leave out the zone's centre, so states at a band's very edge aren't sampled; a negative barrier means that the Fermi level lies in the band, and its size is rough", "VASP supplied the band edges' small steps from the k-mesh to the true extrema, and the spin–orbit shift", "the two mixed elements' chemical potentials differ as the energies of formation of InP and GaP do, or as nearly as the contact allows", "InGaP₂ is an ordered crystal, which stands for the alloy with equal parts"], "electron_barrier_eV": 0.85, "hole_barrier_eV": 0.89, "hse06_band_gap_eV": 1.73, "interface_energy_J_per_m2": 0.88, "interface_energy_with_no_reservoir_J_per_m2": 0.97, "values_are": "means over the cells", "cells_without_a_result": 0, "barrier_standard_error_eV": 0.14, "barrier_standard_error_is": "from the 0.14 eV by which such a contact's cells usually scatter", "chemical_potentials_against_the_elements_eV": {"In": -0.35, "Ga": -0.64, "P": -0.35, "Ni": -0.25, "Sb": -0.25}, "cells": [{"contact_face": "(0001)", "contact_strains_percent": [4.9, -6.9], "area_angstrom2": 91.5, "formula": "Ga24In28Ni39P52Sb35", "electron_barrier_eV": 0.85, "hole_barrier_eV": 0.89, "interface_energy_J_per_m2": 0.88, "rough_electron_barriers_at_the_semiconductors_upper_and_lower_faces_from_the_field_in_its_middle_eV": [0.74, 0.96], "k_mesh": [4, 2, 1], "largest_force_eV_per_angstrom": 0.082, "relaxation_settled": true, "thickest_mixed_layer_angstrom": 0.0, "contact_atoms": 74, "contact_atoms_over_3.6_angstrom_from_the_semiconductors": 50, "structure_from_the_learned_potential": {"lattice_angstrom": [[4.002, 5.714, 0.0], [-12.006, 5.714, 0.0], [2.304, 1.565, 40.119]], "species": ["Ni", "Ni", "Ni", "Ni", "Ni", "Ni", "Ni", "Sb", "Sb", "Sb", "Sb", "Sb", "Sb", "Sb", "Ni", "Ni", "Ni", "Ni", "Ni", "Ni", "In", "In", "P", "In", "P", "P", "In", "P", "P", "P", "P", "Ga", "P", "Ga", "Ga", "Ga", "In", "In", "In", "In", "P", "P", "P", "P", "Ga", "P", "Ga", "P", "Ga", "P", "Ga", "P", "P", "In", "P", "In", "P", "In", "P", "In", "Ga", "P", "Ga", "P", "Ga", "P", "Ga", "P", "P", "In", "P", "In", "P", "In", "P", "In", "Ga", "P", "Ga", "P", "Ga", "P", "Ga", "P", "P", "In", "P", "In", "P", "In", "P", "In", "Ga", "P", "Ga", "P", "Ga", "P", "Ga", "P", "P", "P", "P", "P", "In", "In", "In", "In", "Ga", "P", "Ga", "P", "Ga", "Ga", "P", "P", "P", "In", "In", "P", "In", "Ni", "In", "P", "P", "Ni", "Ni", "Ni", "Ni", "Sb", "Sb", "Sb", "Sb", "Sb", "Sb", "Sb", "Ni", "Ni", "Ni", "Ni", "Ni", "Ni", "Ni", "Sb", "Sb", "Sb", "Sb", "Sb", "Sb", "Sb", "Ni", "Ni", "Ni", "Ni", "Ni", "Ni", "Ni", "Sb", "Sb", "Sb", "Sb", "Sb", "Sb", "Sb", "Ni", "Ni", "Ni", "Ni", "Ni", "Ni", "Ni", "Sb", "Sb", "Sb", "Sb", "Sb", "Sb", "Sb"], "cartesian_positions_angstrom": [[-3.089, 5.444, -16.319], [-9.371, 6.282, -16.32], [-6.426, 3.827, -16.295], [-8.73, 10.288, -16.28], [-0.144, 2.899, -16.243], [-5.898, 7.789, -16.26], [0.297, 7.053, -16.178], [-4.72, 9.732, -15.194], [-2.383, 3.244, -15.073], [1.097, 4.825, -15.041], [-7.999, 8.156, -14.921], [-1.894, 7.46, -14.886], [-5.162, 5.709, -14.8], [-11.37, 6.622, -14.686], [-8.979, 6.104, -13.816], [-2.836, 5.395, -13.811], [-8.73, 10.451, -13.802], [-6.692, 4.0, -13.754], [-0.29, 3.182, -13.586], [-0.324, 6.114, -13.473], [-1.953, 1.265, -12.646], [-10.102, 8.111, -12.261], [-8.064, 4.812, -12.245], [-1.106, 8.397, -12.127], [-0.993, 4.599, -12.052], [-3.236, 4.546, -11.847], [-5.966, 8.936, -11.744], [-8.267, 9.919, -11.768], [-5.906, 7.015, -10.096], [1.933, 6.873, -10.063], [-10.109, 6.916, -10.013], [-7.982, 5.759, -10.039], [-1.887, 7.246, -9.968], [-3.809, 5.868, -9.985], [-0.131, 5.661, -9.927], [-8.108, 11.304, -9.85], [-2.046, 2.805, -8.079], [-10.041, 8.519, -8.049], [-5.954, 8.544, -8.018], [-1.949, 8.69, -7.935], [-7.993, 4.451, -8.026], [-3.939, 4.493, -8.016], [-0.041, 4.342, -7.979], [-8.01, 10.016, -7.905], [-8.004, 5.714, -6.003], [-6.003, 7.021, -6.003], [-4.002, 5.714, -6.003], [-2.001, 7.021, -6.003], [4.002, 5.714, -6.003], [-10.005, 7.021, -6.003], [0.0, 5.714, -6.003], [-2.001, 1.308, -6.003], [-8.004, 4.406, -4.002], [-6.003, 8.57, -4.002], [-4.002, 4.406, -4.002], [-6.003, 2.857, -4.002], [-8.004, 10.119, -4.002], [2.001, 2.857, -4.002], [0.0, 4.406, -4.002], [-2.001, 2.857, -4.002], [-8.004, 5.714, -2.001], [-6.003, 7.021, -2.001], [-4.002, 5.714, -2.001], [-2.001, 7.021, -2.001], [4.002, 5.714, -2.001], [-10.005, 7.021, -2.001], [0.0, 5.714, -2.001], [-2.001, 1.308, -2.001], [-8.004, 4.406, 0.0], [-6.003, 8.57, 0.0], [-4.002, 4.406, 0.0], [-6.003, 2.857, 0.0], [-8.004, 10.119, 0.0], [2.001, 2.857, 0.0], [0.0, 4.406, 0.0], [-2.001, 2.857, 0.0], [-8.004, 5.714, 2.001], [-6.003, 7.021, 2.001], [-4.002, 5.714, 2.001], [-2.001, 7.021, 2.001], [4.002, 5.714, 2.001], [-10.005, 7.021, 2.001], [0.0, 5.714, 2.001], [-2.001, 1.308, 2.001], [-8.004, 4.406, 4.002], [-6.003, 8.57, 4.002], [-4.002, 4.406, 4.002], [-6.003, 2.857, 4.002], [-8.004, 10.119, 4.002], [2.001, 2.857, 4.002], [0.0, 4.406, 4.002], [-2.001, 2.857, 4.002], [-8.004, 5.714, 6.003], [-6.003, 7.021, 6.003], [-4.002, 5.714, 6.003], [-2.001, 7.021, 6.003], [4.002, 5.714, 6.003], [-10.005, 7.021, 6.003], [0.0, 5.714, 6.003], [-2.001, 1.308, 6.003], [-3.983, 4.352, 7.915], [-8.002, 4.362, 8.017], [-0.036, 4.454, 8.029], [-8.008, 10.138, 8.025], [-10.037, 8.672, 7.906], [-1.984, 8.545, 8.011], [-6.037, 8.552, 8.044], [-1.974, 2.81, 8.055], [-3.982, 5.684, 9.829], [-10.061, 7.04, 9.79], [-8.096, 5.731, 9.946], [-1.991, 6.962, 10.003], [0.06, 5.713, 10.073], [-8.009, 11.369, 10.079], [-6.001, 6.936, 10.082], [-1.966, 1.317, 10.128], [-4.127, 4.457, 11.798], [-2.127, 8.553, 11.929], [-10.204, 8.116, 11.99], [0.157, 4.428, 12.122], [-5.966, 8.404, 12.209], [-6.339, 5.604, 12.247], [-1.994, 2.86, 12.205], [-8.534, 5.271, 12.256], [-7.83, 10.335, 12.254], [2.18, 4.464, 13.416], [-10.338, 5.973, 13.455], [-3.807, 9.431, 13.562], [-4.137, 5.375, 13.729], [-0.658, 0.801, 14.496], [-2.86, 7.299, 14.662], [-6.368, 5.656, 14.769], [-0.032, 4.856, 14.804], [-9.23, 7.992, 14.822], [-3.423, 3.195, 14.831], [-5.834, 9.644, 15.011], [-0.743, 7.019, 15.999], [2.191, 4.572, 16.015], [-7.098, 7.736, 16.106], [-10.584, 6.158, 16.082], [-1.253, 2.948, 16.065], [-3.57, 9.421, 16.113], [-4.176, 5.38, 16.162], [-5.403, 3.438, 17.374], [-1.968, 5.1, 17.389], [-8.328, 5.872, 17.385], [-4.864, 7.529, 17.383], [0.886, 2.645, 17.343], [-7.741, 9.973, 17.441], [1.466, 6.734, 17.292], [-3.596, 9.425, 18.674], [-4.143, 5.344, 18.681], [-10.467, 6.183, 18.686], [-7.037, 7.809, 18.691], [-1.302, 2.913, 18.665], [2.089, 4.543, 18.652], [-0.693, 7.0, 18.655], [-2.895, 7.265, 19.962], [-3.46, 3.175, 19.975], [-5.772, 9.717, 19.972], [-6.338, 5.629, 19.939], [-0.651, 0.738, 19.957], [-9.22, 8.084, 19.995], [-0.051, 4.812, 19.962], [-3.588, 9.451, 21.247], [-4.174, 5.352, 21.248], [-10.5, 6.171, 21.273], [-7.008, 7.797, 21.248], [-1.284, 2.904, 21.277], [2.114, 4.545, 21.274], [-0.722, 6.975, 21.245], [-5.421, 3.445, 22.529], [-1.987, 5.076, 22.529], [-8.296, 5.898, 22.508], [-4.84, 7.528, 22.569], [0.849, 2.624, 22.63], [-7.697, 9.971, 22.553], [1.437, 6.7, 22.582]]}, "structure_relaxed_in_r2scan": {"lattice_angstrom": [[4.002, 5.714, 0.0], [-12.006, 5.714, 0.0], [2.326, 1.538, 40.147]], "species": ["Ni", "Ni", "Ni", "Ni", "Ni", "Ni", "Ni", "Sb", "Sb", "Sb", "Sb", "Sb", "Sb", "Sb", "Ni", "Ni", "Ni", "Ni", "Ni", "Ni", "In", "In", "P", "In", "P", "P", "In", "P", "P", "P", "P", "Ga", "P", "Ga", "Ga", "Ga", "In", "In", "In", "In", "P", "P", "P", "P", "Ga", "P", "Ga", "P", "Ga", "P", "Ga", "P", "P", "In", "P", "In", "P", "In", "P", "In", "Ga", "P", "Ga", "P", "Ga", "P", "Ga", "P", "P", "In", "P", "In", "P", "In", "P", "In", "Ga", "P", "Ga", "P", "Ga", "P", "Ga", "P", "P", "In", "P", "In", "P", "In", "P", "In", "Ga", "P", "Ga", "P", "Ga", "P", "Ga", "P", "P", "P", "P", "P", "In", "In", "In", "In", "Ga", "P", "Ga", "P", "Ga", "Ga", "P", "P", "P", "In", "In", "P", "In", "Ni", "In", "P", "P", "Ni", "Ni", "Ni", "Ni", "Sb", "Sb", "Sb", "Sb", "Sb", "Sb", "Sb", "Ni", "Ni", "Ni", "Ni", "Ni", "Ni", "Ni", "Sb", "Sb", "Sb", "Sb", "Sb", "Sb", "Sb", "Ni", "Ni", "Ni", "Ni", "Ni", "Ni", "Ni", "Sb", "Sb", "Sb", "Sb", "Sb", "Sb", "Sb", "Ni", "Ni", "Ni", "Ni", "Ni", "Ni", "Ni", "Sb", "Sb", "Sb", "Sb", "Sb", "Sb", "Sb"], "cartesian_positions_angstrom": [[-3.099, 5.469, -16.342], [-9.387, 6.341, -16.324], [-6.432, 3.847, -16.316], [-8.745, 10.315, -16.276], [-0.157, 2.931, -16.242], [-5.933, 7.836, -16.29], [0.281, 7.09, -16.224], [-4.723, 9.77, -15.199], [-2.416, 3.272, -15.056], [1.078, 4.857, -15.033], [-8.022, 8.178, -14.923], [-1.912, 7.461, -14.909], [-5.217, 5.724, -14.825], [-11.383, 6.625, -14.673], [-9.001, 6.128, -13.824], [-2.92, 5.424, -13.857], [-8.764, 10.474, -13.785], [-6.696, 3.962, -13.759], [-0.272, 3.179, -13.604], [-0.369, 6.083, -13.442], [-1.985, 1.294, -12.624], [-10.078, 8.092, -12.265], [-8.084, 4.816, -12.267], [-1.073, 8.371, -12.147], [-0.952, 4.55, -12.002], [-3.204, 4.547, -11.871], [-5.966, 8.928, -11.744], [-8.273, 9.902, -11.753], [-5.902, 7.002, -10.103], [1.946, 6.869, -10.039], [-10.109, 6.907, -10.004], [-7.98, 5.756, -10.054], [-1.872, 7.23, -9.971], [-3.796, 5.852, -9.989], [-0.108, 5.633, -9.911], [-8.101, 11.292, -9.849], [-2.043, 2.805, -8.074], [-10.031, 8.513, -8.047], [-5.946, 8.534, -8.032], [-1.949, 8.679, -7.943], [-7.99, 4.448, -8.032], [-3.938, 4.488, -8.012], [-0.03, 4.33, -7.951], [-8.001, 10.009, -7.901], [-8.004, 5.714, -6.003], [-6.003, 7.021, -6.003], [-4.002, 5.714, -6.003], [-2.001, 7.021, -6.003], [4.002, 5.714, -6.003], [-10.005, 7.021, -6.003], [0.0, 5.714, -6.003], [-2.001, 1.308, -6.003], [-8.004, 4.406, -4.002], [-6.003, 8.57, -4.002], [-4.002, 4.406, -4.002], [-6.003, 2.857, -4.002], [-8.004, 10.119, -4.002], [2.001, 2.857, -4.002], [0.0, 4.406, -4.002], [-2.001, 2.857, -4.002], [-8.004, 5.714, -2.001], [-6.003, 7.021, -2.001], [-4.002, 5.714, -2.001], [-2.001, 7.021, -2.001], [4.002, 5.714, -2.001], [-10.005, 7.021, -2.001], [0.0, 5.714, -2.001], [-2.001, 1.308, -2.001], [-8.004, 4.406, 0.0], [-6.003, 8.57, 0.0], [-4.002, 4.406, 0.0], [-6.003, 2.857, 0.0], [-8.004, 10.119, 0.0], [2.001, 2.857, 0.0], [0.0, 4.406, 0.0], [-2.001, 2.857, 0.0], [-8.004, 5.714, 2.001], [-6.003, 7.021, 2.001], [-4.002, 5.714, 2.001], [-2.001, 7.021, 2.001], [4.002, 5.714, 2.001], [-10.005, 7.021, 2.001], [0.0, 5.714, 2.001], [-2.001, 1.308, 2.001], [-8.004, 4.406, 4.002], [-6.003, 8.57, 4.002], [-4.002, 4.406, 4.002], [-6.003, 2.857, 4.002], [-8.004, 10.119, 4.002], [2.001, 2.857, 4.002], [0.0, 4.406, 4.002], [-2.001, 2.857, 4.002], [-8.004, 5.714, 6.003], [-6.003, 7.021, 6.003], [-4.002, 5.714, 6.003], [-2.001, 7.021, 6.003], [4.002, 5.714, 6.003], [-10.005, 7.021, 6.003], [0.0, 5.714, 6.003], [-2.001, 1.308, 6.003], [-3.978, 4.352, 7.914], [-8.009, 4.371, 8.004], [-0.033, 4.451, 8.029], [-8.011, 10.136, 8.017], [-10.037, 8.664, 7.912], [-1.991, 8.554, 8.008], [-6.037, 8.564, 8.031], [-1.971, 2.806, 8.058], [-3.995, 5.693, 9.821], [-10.055, 7.027, 9.793], [-8.08, 5.728, 9.948], [-1.995, 6.968, 9.99], [0.056, 5.714, 10.073], [-7.998, 11.337, 10.096], [-6.002, 6.955, 10.034], [-1.957, 1.303, 10.118], [-4.123, 4.468, 11.78], [-2.128, 8.576, 11.905], [-10.288, 8.088, 12.007], [0.131, 4.429, 12.129], [-5.929, 8.352, 12.216], [-6.337, 5.57, 12.284], [-2.034, 2.861, 12.18], [-8.528, 5.187, 12.23], [-7.822, 10.293, 12.27], [2.178, 4.442, 13.431], [-10.35, 5.971, 13.474], [-3.808, 9.357, 13.576], [-4.154, 5.438, 13.701], [-0.664, 0.812, 14.497], [-2.844, 7.291, 14.717], [-6.38, 5.654, 14.783], [-0.038, 4.864, 14.796], [-9.235, 7.979, 14.828], [-3.422, 3.229, 14.817], [-5.853, 9.64, 15.001], [-0.723, 7.033, 16.042], [2.205, 4.577, 16.015], [-7.109, 7.744, 16.123], [-10.573, 6.167, 16.106], [-1.255, 2.977, 16.085], [-3.575, 9.448, 16.125], [-4.154, 5.405, 16.141], [-5.391, 3.461, 17.362], [-1.96, 5.11, 17.408], [-8.321, 5.881, 17.4], [-4.853, 7.549, 17.378], [0.892, 2.654, 17.332], [-7.72, 9.98, 17.442], [1.497, 6.758, 17.285], [-3.599, 9.433, 18.674], [-4.138, 5.36, 18.682], [-10.465, 6.192, 18.706], [-7.039, 7.817, 18.699], [-1.307, 2.908, 18.682], [2.094, 4.544, 18.639], [-0.674, 7.018, 18.656], [-2.895, 7.27, 19.964], [-3.461, 3.182, 19.982], [-5.776, 9.715, 19.989], [-6.342, 5.64, 19.944], [-0.66, 0.737, 19.971], [-9.228, 8.091, 20.01], [-0.054, 4.817, 19.97], [-3.573, 9.453, 21.242], [-4.174, 5.349, 21.261], [-10.498, 6.175, 21.292], [-7.004, 7.789, 21.264], [-1.267, 2.904, 21.29], [2.106, 4.546, 21.29], [-0.718, 6.979, 21.25], [-5.412, 3.45, 22.548], [-1.97, 5.084, 22.543], [-8.282, 5.898, 22.525], [-4.829, 7.537, 22.581], [0.872, 2.628, 22.658], [-7.683, 9.981, 22.562], [1.443, 6.7, 22.601]]}}], "notes_on_the_results": {"notes": ["the search could add or remove atoms at the chemical potentials given, as if from a reservoir, and the interface energy includes what that gained; had the two crystals been their only source, with pure elements left over or the alloy's proportions shifted, the same cells would give 0.97 J/m², or less if those elements reacted in turn"]}, "run_times": ["structure search with the learned potential PET-MAD (178 atoms): 895 s on 16 vCPUs (AMD EPYC).", "r²SCAN relaxation in our DFT code (178 atoms): 554 s on 16 vCPUs (Intel Xeon).", "r²SCAN single point in our DFT code (178 atoms): 626 s on 60 vCPUs (Intel Xeon)."]}